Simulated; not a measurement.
{"formula": "Ba0.9Sr0.1MoO4", "space_group": "I4_1/a", "property": "random alloy", "of": {"alloy": "Ba1-xSrxMoO4", "x": 0.1}, "method": {"name": "r²SCAN on a special quasirandom cell of 120 atoms, at 0 K and without the entropy of mixing; the gap is HSE06's without spin–orbit coupling, self-consistent on one k-point, plus what a dense mesh adds in the end members, and with degenerate band edges averaged", "program": "The DFT code, and icet 4.0 for the arrangement"}, "notes": ["A point with no name holds a band edge of an end member, and in the alloy may lie on a valley's slope.", "In our tests two codes' mixing energies differed by up to 1.3 meV per atom, which here would be 0.09 eV in the interaction parameter.", "The cell holds only 2 Sr atoms, so it is a rough stand-in for a random alloy, above all for the bowing.", "The distances are means over each shared site's 8 nearest atoms.", "The formation energy is relative to bcc Ba, fcc Sr (ferromagnetic in r²SCAN, unlike the real metal; the moments lower that metal by about 8 meV per Sr atom), bcc Mo and O₂ molecules.", "Coordinates of k are in the reciprocal axes of the conventional cell."], "values": {"band_gap_eV": 5.54, "band_gap_with_spin_orbit_eV": 5.54, "gap_type": "direct", "valence_top_at": "Γ", "conduction_bottom_at": "Γ", "gaps_to_the_conduction_edge_at_other_points_eV": {"near k = (0.38, 0.36, 1)": 5.67}, "bowing_at_this_x_eV": 0.13, "end_members_gaps_in_this_structure_eV": {"BaMoO4": 5.59, "SrMoO4": 5.25}, "mixing_energy_meV_per_atom": 2.2, "interaction_parameter_eV_per_shared_site": 0.144, "formation_energy_eV_per_atom": -2.76, "density_g_per_cm3": 4.89, "volume_Å3_per_atom": 16.54, "volume_above_vegards_law_percent": 0.0, "mean_nearest_neighbour_distances_Å": {"Ba–O": 2.76, "Sr–O": 2.66}}, "structure": {"origin_choice": 2, "cell": {"a": 5.595, "c": 12.683}, "sites": [[{"Ba": 0.9, "Sr": 0.1}, "4a", 0, 0.25, 0.125], ["Mo", "4b", 0, 0.25, 0.625], ["O", "16f", 0.1224, 0.0174, 0.7029]], "relaxed_in": "r²SCAN", "starting_structure": "one between the relaxed BaMoO4 and SrMoO4, both begun in the structure of BaMoO4, which is a measured one from the Crystallography Open Database"}, "ground_state": {"method": "r²SCAN", "program": "dft", "energy_above_hull_meV_per_atom": 2}, "notes_on_the_results": {"notes": ["The structure is the supercell's average, in BaMoO4's symmetry, and the atoms lie up to 0.13 Å from its sites. A learned potential took the relaxation's first steps, and DFT finished it."], "on_the_method": {"known_error": "In our tests on 35 oxides of early transition metals to which it gave over 4 eV, HSE06's gap was always wider than the measured one, mostly an edge of absorption, by 1.0 eV on average."}}, "run_times": {"this_property": ["r²SCAN single point, 2 runs (12 atoms): 10 s (4×4×4 k-mesh, spin-polarised) and 10 s (200 k-points) on 4 vCPUs (Intel Xeon).", "r²SCAN relaxation (12 atoms, 4×4×4 k-mesh, 5 steps): 11 s on 4 vCPUs (Intel Xeon).", "r²SCAN single point with band energies, 2 runs (12 atoms, 4×4×4 k-mesh): 8 s (bands at 3 k-points) and 12 s (bands at 44 k-points) on 4 vCPUs (Intel Xeon).", "The learned potential PET-MAD, first guess at the structure, which DFT may not use (12 atoms): 14 s on 4 vCPUs (AMD EPYC).", "r²SCAN single point, 4 runs (12 atoms): from 8 s (200 k-points) to 10 s (80 k-points) on 4 vCPUs (AMD EPYC), summing to 38 s.", "r²SCAN relaxation (12 atoms, 75 k-points, 5 steps): 9 s on 4 vCPUs (AMD EPYC).", "r²SCAN relaxation (120 atoms, 2×2×2 k-mesh, 4 steps): 82 s on 16 vCPUs (AMD EPYC).", "r²SCAN single point with band energies, 4 runs (12 atoms): from 5 s (10 k-points, bands at 2 k-points) to 11 s (75 k-points, bands at 49 k-points) on 4 vCPUs (AMD EPYC), summing to 29 s.", "r²SCAN single point with band energies (120 atoms, 1 k-point, bands at 5 k-points): 48 s on 16 vCPUs (AMD EPYC).", "The learned potential PET-MAD, relaxations of the shaken end members, with the choice of their supercell (120 atoms): 62 s on 4 vCPUs (AMD EPYC).", "HSE06 single point with band energies, 4 runs (12 atoms, bands at 2 k-points): from 11 s to 23 s (both of those: 32 k-points) on 16 vCPUs (AMD EPYC), summing to 66 s.", "icet and the learned potential PET-MAD, search for a special quasirandom structure, and its relaxation to start DFT from (120 atoms): 43 s on 4 vCPUs (AMD EPYC).", "r²SCAN+SOC single point with band energies, 2 runs (12 atoms, 10 k-points, bands at 2 k-points): 10 to 11 s each on 4 vCPUs (AMD EPYC).", "HSE06 single point with unfolded bands (120 atoms, 1 k-point, bands at 2 k-points): 34 min on 16 vCPUs (AMD EPYC).", "Together these used 10 vCPU-hours.", "Its runs, timed or not, include those on its pure end members."]}}